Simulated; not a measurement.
{"material": "Re₃B on O-terminated diamond(001)", "family": "contacts to diamond", "design": {"semiconductor": "diamond", "face": "(001)", "contact": "Re3B", "termination": "O"}, "name": "Re₃B on O-terminated diamond(001)", "semiconductor": "diamond", "semiconductor_face": "(001)", "contact": "Re3B", "contact_structure": "relaxed from COD 1511311", "contact_space_group": "Cmcm", "spin": "none, so any magnetic order is left out", "terminating_element": "O", "segregated_element": null, "method": "Periodic cells of alternating semiconductor and contact, each with two interfaces and its own orientation of the contact, which takes the strain. The learned potential PET-MAD chose each cell's endings and arrangement. Our DFT code then relaxed all but the semiconductor's middle in r²SCAN (PAW, 480 eV). A barrier joins r²SCAN's Fermi level to the bulk's HSE06 band edges through the electrostatic potential in that middle, with spin–orbit coupling in the valence edge. It and the interface energy are means of the cell's two interfaces. The interface energy is against the bulk semiconductor and the strained contact, whose strain energy is the learned potential's, at the chemical potentials given, which are in the middle of any range that is left free, and against the pure element for any added atoms. That with no reservoir has each cell at the potentials that favour it least, of those that the two crystals allow. A relaxation has settled once its forces are under 0.12 eV/Å and the next step promises under 0.03 eV, or once they are under 0.35 eV/Å and two steps have gained under 0.03 eV.", "check_against_measurements": {"summary": "This method failed its comparison with measurements on such contacts. Against published hole barriers of 38 contacts on bare or terminated diamond, it was 0.62 eV off (root mean square), and 0.31 eV too high on average. The difference between two contacts or terminations was 0.66 eV off, which ties with the 0.67 eV of predicting none. Compounds and interface energies are unchecked. That comparison came before terminated faces were made to keep their order, and a rerun of most of those cases was no better. The calculated gap is 5.30 eV, against a measured 5.47 (as quoted by Baumann and Nemanich, Journal of Applied Physics 83, 2072, 1998). So these values are this method's, and aren't known to be a real contact's.", "properties": {}}, "notes": ["with one cell, the barrier is that of the arrangement found, and another search could give a different one", "every interface is clean and at 0 K; the search lets the outer 3 to 4 Å of each crystal mix, which for a reactive metal can take up most or all of the contact, as that may be only 11 Å thick", "the search is short and can miss the lowest arrangement, and the barriers have no image lowering or band bending", "the k-mesh is shifted to leave out the zone's centre, so states at a band's very edge aren't sampled; a negative barrier means that the Fermi level lies in the band, and its size is rough", "VASP supplied the band edges' small steps from the k-mesh to the true extrema, and the spin–orbit shift", "each face has one terminating atom for each of its outer atoms, and the search favoured arrangements that keep that layer on it under the contact"], "electron_barrier_eV": 3.31, "hole_barrier_eV": 1.99, "hse06_band_gap_eV": 5.3, "interface_energy_J_per_m2": 0.27, "interface_energy_with_no_reservoir_J_per_m2": 0.32, "values_are": "means over the cells", "cells_without_a_result": 0, "barrier_standard_error_eV": 0.52, "barrier_standard_error_is": "from the 0.52 eV by which such a contact's cells usually scatter", "chemical_potentials_against_the_elements_eV": {"C": 0.0, "Re": -0.15, "B": -0.45}, "cells": [{"contact_face": "(021)", "contact_strains_percent": [4.5, -3.2], "area_angstrom2": 50.7, "formula": "C152B12O16Re38", "electron_barrier_eV": 3.31, "hole_barrier_eV": 1.99, "interface_energy_J_per_m2": 0.27, "k_mesh": [6, 4, 1], "largest_force_eV_per_angstrom": 0.246, "relaxation_settled": true, "thickest_mixed_layer_angstrom": 0.0, "contact_atoms": 50, "contact_atoms_over_3.6_angstrom_from_the_semiconductors": 42, "structure_from_the_learned_potential": {"lattice_angstrom": [[2.518, 5.035, 0.0], [-7.553, 5.035, 0.0], [-2.546, -1.464, 32.53]], "species": ["Re", "Re", "B", "B", "Re", "Re", "Re", "Re", "Re", "Re", "B", "B", "Re", "Re", "Re", "Re", "O", "O", "O", "O", "O", "O", "O", "O", "C", "C", "C", "C", "C", "C", "C", "C", "C", "C", "C", "C", "C", "C", "C", "C", "C", "C", "C", "C", "C", "C", "C", "C", "C", "C", "C", "C", "C", "C", "C", "C", "C", "C", "C", "C", "C", "C", "C", "C", "C", "C", "C", "C", "C", "C", "C", "C", "C", "C", "C", "C", "C", "C", "C", "C", "C", "C", "C", "C", "C", "C", "C", "C", "C", "C", "C", "C", "C", "C", "C", "C", "C", "C", "C", "C", "C", "C", "C", "C", "C", "C", "C", "C", "C", "C", "C", "C", "C", "C", "C", "C", "C", "C", "C", "C", "C", "C", "C", "C", "C", "C", "C", "C", "C", "C", "C", "C", "C", "C", "C", "C", "C", "C", "C", "C", "C", "C", "C", "C", "C", "C", "C", "C", "C", "C", "C", "C", "C", "C", "C", "C", "C", "C", "C", "C", "C", "C", "C", "C", "C", "C", "C", "C", "C", "C", "C", "C", "C", "C", "C", "C", "O", "O", "O", "O", "O", "O", "O", "O", "Re", "Re", "Re", "Re", "B", "B", "Re", "Re", "Re", "Re", "Re", "Re", "Re", "Re", "B", "B", "Re", "Re", "Re", "Re", "B", "B", "Re", "Re", "Re", "Re", "Re", "Re", "Re", "Re", "B", "B", "Re", "Re"], "cartesian_positions_angstrom": [[-4.738, 8.095, -13.579], [-6.003, 5.555, -13.557], [-2.048, 2.162, -13.14], [-0.789, 4.749, -13.103], [0.124, 2.708, -12.87], [-4.606, 3.366, -12.734], [1.449, 5.23, -12.695], [-3.331, 5.92, -12.717], [-2.042, 3.725, -11.671], [-0.727, 6.297, -11.614], [-4.774, 5.064, -11.534], [-3.603, 7.612, -11.526], [-5.583, 7.012, -11.259], [-6.712, 4.522, -11.116], [0.29, 3.995, -10.568], [-0.834, 1.691, -10.367], [1.279, 2.764, -9.303], [-6.43, 5.528, -9.204], [1.15, 5.171, -9.149], [-1.211, 4.04, -8.817], [-1.241, 6.381, -8.776], [-3.769, 3.789, -8.79], [-3.784, 8.509, -8.763], [-3.818, 6.217, -8.759], [-1.227, 2.662, -8.152], [-6.335, 4.803, -8.103], [-3.766, 2.56, -7.967], [-3.784, 5.017, -7.959], [1.271, 2.997, -7.952], [-1.24, 5.143, -7.94], [-3.786, 7.427, -7.928], [1.248, 4.663, -7.875], [-0.008, 2.598, -7.185], [-2.479, 2.556, -7.175], [-5.06, 4.981, -7.146], [-5.03, 10.002, -7.123], [-5.051, 7.556, -7.096], [-2.514, 5.046, -7.094], [-2.512, 7.525, -7.08], [0.003, 5.042, -7.062], [0.014, 1.266, -6.306], [0.044, 6.317, -6.243], [-5.082, 6.274, -6.255], [-2.508, 3.778, -6.23], [-5.049, 3.761, -6.218], [-2.512, 6.287, -6.202], [-0.038, 3.789, -6.187], [-5.003, 8.795, -6.178], [-1.237, 1.272, -5.363], [-6.304, 6.294, -5.362], [-3.778, 3.773, -5.344], [-3.789, 6.286, -5.343], [-1.244, 6.302, -5.336], [-3.77, 8.808, -5.313], [-1.267, 3.776, -5.317], [1.257, 3.773, -5.326], [1.266, 5.038, -4.455], [-3.781, 5.032, -4.454], [-3.771, 2.518, -4.449], [-1.257, 2.517, -4.446], [1.255, 2.516, -4.452], [-1.254, 5.039, -4.441], [-6.3, 5.039, -4.448], [-3.781, 7.548, -4.445], [-5.036, 7.553, -3.561], [-7.553, 5.036, -3.561], [-2.518, 5.036, -3.561], [-2.518, 7.553, -3.561], [-5.036, 5.036, -3.561], [0.0, 2.518, -3.561], [0.0, 5.036, -3.561], [-2.518, 2.518, -3.561], [-5.036, 8.812, -2.67], [0.0, 1.259, -2.67], [-2.518, 6.294, -2.67], [-5.036, 3.777, -2.67], [-5.036, 6.294, -2.67], [0.0, 3.777, -2.67], [0.0, 6.294, -2.67], [-2.518, 3.777, -2.67], [-3.777, 6.294, -1.78], [-3.777, 8.812, -1.78], [-1.259, 3.777, -1.78], [-1.259, 6.294, -1.78], [-3.777, 3.777, -1.78], [-6.294, 6.294, -1.78], [1.259, 3.777, -1.78], [-1.259, 1.259, -1.78], [-3.777, 7.553, -0.89], [-6.294, 5.036, -0.89], [-1.259, 5.036, -0.89], [-3.777, 2.518, -0.89], [-3.777, 5.036, -0.89], [-6.294, 7.553, -0.89], [1.259, 5.036, -0.89], [-1.259, 2.518, -0.89], [-2.518, 5.036, 0.0], [-2.518, 7.553, 0.0], [0.0, 2.518, 0.0], [0.0, 5.036, 0.0], [-2.518, 2.518, 0.0], [-5.036, 5.036, 0.0], [-5.036, 7.553, 0.0], [-7.553, 5.036, 0.0], [-2.518, 6.294, 0.89], [-5.036, 3.777, 0.89], [0.0, 3.777, 0.89], [0.0, 6.294, 0.89], [-2.518, 3.777, 0.89], [-5.036, 6.294, 0.89], [-5.036, 8.812, 0.89], [0.0, 1.259, 0.89], [-1.259, 3.777, 1.78], [-1.259, 6.294, 1.78], [-6.294, 6.294, 1.78], [1.259, 3.777, 1.78], [-1.259, 1.259, 1.78], [-3.777, 3.777, 1.78], [-3.777, 6.294, 1.78], [-3.777, 8.812, 1.78], [-1.259, 5.036, 2.67], [-1.259, 7.553, 2.67], [-6.294, 7.553, 2.67], [1.259, 5.036, 2.67], [-1.259, 2.518, 2.67], [-3.777, 5.036, 2.67], [-3.777, 7.553, 2.67], [-6.294, 5.036, 2.67], [0.0, 2.518, 3.561], [0.0, 5.036, 3.561], [-5.036, 5.036, 3.561], [-5.036, 7.553, 3.561], [-7.553, 5.036, 3.561], [-2.518, 2.518, 3.561], [-2.518, 5.036, 3.561], [-2.518, 7.553, 3.561], [-5.039, 6.295, 4.442], [-5.038, 8.813, 4.447], [-5.038, 3.775, 4.447], [-0.001, 3.778, 4.45], [0.0, 1.264, 4.453], [-2.514, 3.778, 4.452], [-2.519, 6.288, 4.451], [-0.006, 6.293, 4.459], [-3.78, 6.29, 5.316], [-3.778, 8.829, 5.33], [1.26, 3.764, 5.337], [-1.262, 1.264, 5.335], [-3.777, 3.76, 5.333], [-1.256, 3.791, 5.351], [-6.29, 6.304, 5.344], [-1.262, 6.286, 5.37], [-3.782, 7.569, 6.18], [1.268, 5.004, 6.196], [-3.793, 5.01, 6.187], [-1.252, 2.565, 6.214], [-6.292, 5.08, 6.245], [-1.274, 7.523, 6.258], [-6.28, 7.525, 6.264], [-1.258, 5.045, 6.295], [-0.014, 0.009, 7.099], [-2.575, 7.534, 7.109], [-5.007, 5.051, 7.124], [-0.011, 2.517, 7.126], [-4.976, 7.545, 7.131], [-2.471, 2.514, 7.149], [0.064, 5.027, 7.155], [-2.568, 5.02, 7.158], [-2.779, 3.759, 7.901], [-5.127, 3.776, 7.92], [-0.384, 1.259, 7.943], [0.461, 6.294, 7.954], [-4.986, 8.824, 7.952], [-2.943, 6.284, 7.983], [0.134, 3.751, 8.03], [-4.585, 6.295, 8.038], [-3.832, 3.713, 8.755], [-3.756, 8.858, 8.759], [1.424, 3.746, 8.787], [-0.788, 3.78, 9.059], [0.043, 1.258, 9.222], [-2.46, 6.283, 9.248], [0.074, 6.367, 9.27], [-4.895, 6.289, 9.38], [-1.079, 2.15, 10.629], [0.086, 4.816, 10.68], [-3.504, 6.367, 10.929], [-4.654, 3.842, 11.249], [0.609, 2.983, 11.744], [1.837, 5.467, 11.815], [-6.092, 6.027, 11.868], [-4.798, 8.532, 11.912], [-2.05, 4.228, 12.125], [-0.759, 6.737, 12.191], [-0.706, 2.05, 13.315], [0.544, 4.536, 13.34], [-4.208, 5.21, 13.418], [-2.934, 7.72, 13.436], [-3.26, 3.239, 13.758], [-2.015, 5.74, 13.737], [-5.622, 7.414, 14.226], [-6.883, 4.909, 14.216], [-0.315, 6.504, 15.004], [-1.58, 3.98, 14.996], [-5.243, 5.676, 15.551], [-3.984, 8.2, 15.541], [-3.035, 6.196, 15.803], [-4.294, 3.683, 15.804], [-0.199, 1.805, 16.02], [1.062, 4.306, 16.026], [-5.162, 7.205, 17.158], [-6.434, 4.686, 17.159], [-2.331, 2.805, 17.354], [-1.09, 5.306, 17.331], [-0.139, 3.33, 17.65], [1.151, 5.826, 17.618], [-2.528, 7.536, 18.126], [-3.785, 5.025, 18.12]]}, "structure_relaxed_in_r2scan": {"lattice_angstrom": [[2.518, 5.035, 0.0], [-7.553, 5.035, 0.0], [-2.396, -1.565, 32.613]], "species": ["Re", "Re", "B", "B", "Re", "Re", "Re", "Re", "Re", "Re", "B", "B", "Re", "Re", "Re", "Re", "O", "O", "O", "O", "O", "O", "O", "O", "C", "C", "C", "C", "C", "C", "C", "C", "C", "C", "C", "C", "C", "C", "C", "C", "C", "C", "C", "C", "C", "C", "C", "C", "C", "C", "C", "C", "C", "C", "C", "C", "C", "C", "C", "C", "C", "C", "C", "C", "C", "C", "C", "C", "C", "C", "C", "C", "C", "C", "C", "C", "C", "C", "C", "C", "C", "C", "C", "C", "C", "C", "C", "C", "C", "C", "C", "C", "C", "C", "C", "C", "C", "C", "C", "C", "C", "C", "C", "C", "C", "C", "C", "C", "C", "C", "C", "C", "C", "C", "C", "C", "C", "C", "C", "C", "C", "C", "C", "C", "C", "C", "C", "C", "C", "C", "C", "C", "C", "C", "C", "C", "C", "C", "C", "C", "C", "C", "C", "C", "C", "C", "C", "C", "C", "C", "C", "C", "C", "C", "C", "C", "C", "C", "C", "C", "C", "C", "C", "C", "C", "C", "C", "C", "C", "C", "C", "C", "C", "C", "C", "C", "O", "O", "O", "O", "O", "O", "O", "O", "Re", "Re", "Re", "Re", "B", "B", "Re", "Re", "Re", "Re", "Re", "Re", "Re", "Re", "B", "B", "Re", "Re", "Re", "Re", "B", "B", "Re", "Re", "Re", "Re", "Re", "Re", "Re", "Re", "B", "B", "Re", "Re"], "cartesian_positions_angstrom": [[-4.795, 8.185, -13.664], [-6.029, 5.649, -13.662], [-2.135, 2.309, -13.221], [-0.848, 4.831, -13.207], [0.08, 2.803, -12.883], [-4.609, 3.446, -12.768], [1.374, 5.357, -12.792], [-3.373, 5.996, -12.777], [-2.019, 3.817, -11.73], [-0.734, 6.343, -11.7], [-4.852, 5.154, -11.584], [-3.629, 7.677, -11.572], [-5.67, 7.106, -11.356], [-6.854, 4.597, -11.302], [0.344, 4.09, -10.574], [-0.741, 1.728, -10.37], [1.25, 2.755, -9.307], [-6.421, 5.524, -9.215], [1.14, 5.206, -9.134], [-1.211, 4.063, -8.815], [-1.233, 6.39, -8.763], [-3.768, 3.783, -8.79], [-3.79, 8.496, -8.771], [-3.822, 6.205, -8.751], [-1.225, 2.678, -8.157], [-6.334, 4.802, -8.127], [-3.767, 2.563, -7.966], [-3.786, 5.01, -7.96], [1.266, 3.009, -7.961], [-1.236, 5.155, -7.945], [-3.788, 7.426, -7.93], [1.25, 4.667, -7.879], [-0.015, 2.605, -7.191], [-2.474, 2.566, -7.174], [-5.064, 4.98, -7.152], [-5.028, 9.999, -7.14], [-5.057, 7.558, -7.106], [-2.511, 5.059, -7.096], [-2.512, 7.52, -7.082], [0.01, 5.045, -7.065], [0.011, 1.265, -6.315], [0.044, 6.323, -6.247], [-5.086, 6.274, -6.263], [-2.501, 3.79, -6.228], [-5.043, 3.758, -6.22], [-2.513, 6.291, -6.196], [-0.038, 3.79, -6.187], [-5.01, 8.798, -6.182], [-1.237, 1.274, -5.369], [-6.31, 6.293, -5.369], [-3.773, 3.776, -5.344], [-3.794, 6.289, -5.343], [-1.242, 6.307, -5.337], [-3.771, 8.806, -5.318], [-1.263, 3.779, -5.318], [1.254, 3.771, -5.322], [1.265, 5.041, -4.459], [-3.781, 5.034, -4.453], [-3.772, 2.522, -4.449], [-1.255, 2.518, -4.449], [1.254, 2.512, -4.451], [-1.254, 5.043, -4.445], [-6.299, 5.039, -4.454], [-3.78, 7.548, -4.445], [-5.036, 7.553, -3.561], [-7.553, 5.036, -3.561], [-2.518, 5.036, -3.561], [-2.518, 7.553, -3.561], [-5.036, 5.036, -3.561], [0.0, 2.518, -3.561], [0.0, 5.036, -3.561], [-2.518, 2.518, -3.561], [-5.036, 8.812, -2.67], [0.0, 1.259, -2.67], [-2.518, 6.294, -2.67], [-5.036, 3.777, -2.67], [-5.036, 6.294, -2.67], [0.0, 3.777, -2.67], [0.0, 6.294, -2.67], [-2.518, 3.777, -2.67], [-3.777, 6.294, -1.78], [-3.777, 8.812, -1.78], [-1.259, 3.777, -1.78], [-1.259, 6.294, -1.78], [-3.777, 3.777, -1.78], [-6.294, 6.294, -1.78], [1.259, 3.777, -1.78], [-1.259, 1.259, -1.78], [-3.777, 7.553, -0.89], [-6.294, 5.036, -0.89], [-1.259, 5.036, -0.89], [-3.777, 2.518, -0.89], [-3.777, 5.036, -0.89], [-6.294, 7.553, -0.89], [1.259, 5.036, -0.89], [-1.259, 2.518, -0.89], [-2.518, 5.036, 0.0], [-2.518, 7.553, 0.0], [0.0, 2.518, 0.0], [0.0, 5.036, 0.0], [-2.518, 2.518, 0.0], [-5.036, 5.036, 0.0], [-5.036, 7.553, 0.0], [-7.553, 5.036, 0.0], [-2.518, 6.294, 0.89], [-5.036, 3.777, 0.89], [0.0, 3.777, 0.89], [0.0, 6.294, 0.89], [-2.518, 3.777, 0.89], [-5.036, 6.294, 0.89], [-5.036, 8.812, 0.89], [0.0, 1.259, 0.89], [-1.259, 3.777, 1.78], [-1.259, 6.294, 1.78], [-6.294, 6.294, 1.78], [1.259, 3.777, 1.78], [-1.259, 1.259, 1.78], [-3.777, 3.777, 1.78], [-3.777, 6.294, 1.78], [-3.777, 8.812, 1.78], [-1.259, 5.036, 2.67], [-1.259, 7.553, 2.67], [-6.294, 7.553, 2.67], [1.259, 5.036, 2.67], [-1.259, 2.518, 2.67], [-3.777, 5.036, 2.67], [-3.777, 7.553, 2.67], [-6.294, 5.036, 2.67], [0.0, 2.518, 3.561], [0.0, 5.036, 3.561], [-5.036, 5.036, 3.561], [-5.036, 7.553, 3.561], [-7.553, 5.036, 3.561], [-2.518, 2.518, 3.561], [-2.518, 5.036, 3.561], [-2.518, 7.553, 3.561], [-5.038, 6.295, 4.443], [-5.035, 8.814, 4.447], [-5.034, 3.775, 4.444], [-0.001, 3.777, 4.455], [-0.002, 1.264, 4.455], [-2.514, 3.778, 4.452], [-2.514, 6.287, 4.453], [0.0, 6.293, 4.46], [-3.78, 6.291, 5.315], [-3.773, 8.829, 5.327], [1.263, 3.762, 5.338], [-1.259, 1.267, 5.344], [-3.777, 3.754, 5.335], [-1.258, 3.798, 5.355], [-6.29, 6.304, 5.347], [-1.258, 6.276, 5.372], [-3.781, 7.57, 6.175], [1.27, 5.006, 6.2], [-3.792, 5.01, 6.183], [-1.255, 2.575, 6.225], [-6.292, 5.077, 6.241], [-1.269, 7.511, 6.258], [-6.281, 7.529, 6.265], [-1.261, 5.039, 6.309], [-0.01, 0.015, 7.102], [-2.572, 7.535, 7.098], [-5.009, 5.05, 7.117], [-0.011, 2.526, 7.14], [-4.975, 7.543, 7.125], [-2.489, 2.519, 7.161], [0.068, 5.032, 7.168], [-2.585, 5.015, 7.158], [-2.757, 3.761, 7.949], [-5.104, 3.774, 7.928], [-0.375, 1.267, 7.952], [0.464, 6.297, 7.97], [-4.971, 8.822, 7.942], [-2.95, 6.289, 7.964], [0.154, 3.762, 8.045], [-4.575, 6.292, 8.018], [-3.901, 3.72, 8.761], [-3.757, 8.854, 8.746], [1.439, 3.74, 8.774], [-0.752, 3.803, 9.096], [0.067, 1.248, 9.217], [-2.45, 6.292, 9.229], [0.113, 6.373, 9.299], [-4.888, 6.296, 9.361], [-0.996, 2.186, 10.666], [0.052, 4.835, 10.693], [-3.504, 6.386, 10.875], [-4.583, 3.808, 11.305], [0.669, 3.03, 11.747], [1.838, 5.462, 11.776], [-6.08, 6.045, 11.867], [-4.757, 8.565, 11.992], [-2.015, 4.271, 12.24], [-0.726, 6.769, 12.274], [-0.691, 2.074, 13.311], [0.558, 4.57, 13.331], [-4.187, 5.268, 13.419], [-2.93, 7.724, 13.453], [-3.229, 3.279, 13.834], [-1.975, 5.764, 13.815], [-5.609, 7.446, 14.257], [-6.852, 4.94, 14.265], [-0.221, 6.506, 15.055], [-1.472, 3.979, 15.047], [-5.135, 5.69, 15.528], [-3.898, 8.197, 15.532], [-2.94, 6.204, 15.845], [-4.206, 3.697, 15.815], [-0.14, 1.813, 16.091], [1.125, 4.32, 16.072], [-5.067, 7.206, 17.156], [-6.325, 4.694, 17.165], [-2.278, 2.812, 17.371], [-1.027, 5.325, 17.367], [-0.077, 3.346, 17.687], [1.209, 5.838, 17.663], [-2.482, 7.561, 18.131], [-3.738, 5.026, 18.135]]}}], "run_times": ["structure search with the learned potential PET-MAD (218 atoms): 1,377 s on 16 vCPUs (AMD EPYC).", "r²SCAN relaxation in our DFT code (218 atoms): 917 s on 16 vCPUs (Intel Xeon).", "r²SCAN single point in our DFT code (218 atoms): 1,446 s on 16 vCPUs (Intel Xeon)."]}